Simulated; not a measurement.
{"formula": "Hf2(CN2)N2", "space_group": "P-3m1", "property": "pair of antisites", "of": {"defect": "C and N on each other's sites", "charge": 0}, "method": {"name": "r²SCAN supercell, relaxed in a fixed cell", "program": "dft", "known_error": "It wasn't checked against measurement; in our tests larger cells changed it by up to 0.52 eV, and may change it by more where the two atoms aren't neighbours or leave their sites."}, "notes": ["Two nearby atoms of unlike elements, from among C and N, were exchanged in a supercell of 63 atoms that repeats every 10.1 Å, and all atoms were relaxed in the fixed cell.", "Only the neutral defect was calculated, though in a crystal with a gap a charged one may cost less.", "An element's sites are numbered in the order in which the structure lists them.", "The values leave out spin–orbit coupling.", "The remaining notes are on the crystal's structure and ground state.", "The gap in r²SCAN is typically 20 to 30% too narrow, by our tests."], "structure": {"cell": {"a": 3.515, "c": 8.04}, "sites": [["Hf", "2d", "1/3", "2/3", 0.3358], ["C", "1a", 0, 0, 0], ["N", "2c", 0, 0, 0.1524], ["N", "2d", "1/3", "2/3", 0.6057]], "relaxed_in": "r²SCAN", "starting_structure": "a calculated one, made by putting other elements into a structure from the Materials Project or the Crystallography Open Database and relaxing it with the learned potential PET-OMat"}, "values": {"energy_to_exchange_two_nearby_atoms_eV": 2.74}, "ground_state": {"method": "r²SCAN", "program": "dft", "energy_above_hull_meV_per_atom": 0, "magnetic_order": "none"}, "notes_on_the_results": {"notes": ["The cheapest pair is C–N1 (1.23 Å), whose exchange takes 2.74 eV.", "The mean distance to the atoms that were nearest to each site goes from 1.23 to 1.21 Å with N on C's site (1 C and 1 N) and from 1.23 to 1.20 Å with C on N1's site (1 N).", "The crystal's gap in r²SCAN is 2.80 eV, and the swap leaves no level deep in it, and no free electrons or holes.", "A learned potential (PET-OMat) gave DFT its first guess, and found no other low minimum by pushing the atoms around this pair, leaving aside any in which it goes back. A further pair was relaxed only with that potential, which puts C–N2 (3.76 Å) higher, though it can misrank them. The relaxation kept any symmetry that the pair has, which may be all that stops its atoms from going back."]}, "run_times": {"this_property": ["The learned potential PET-OMat, relaxations of a supercell with an antisite pair (63 atoms, 2 defect positions): 58 s on 16 vCPUs (AMD EPYC).", "r²SCAN relaxation in a fixed cell, 2 runs (63 atoms, 9 k-points): 20 s (4 steps) and 22 s (7 steps) on 16 vCPUs (AMD EPYC).", "r²SCAN single point, 3 runs (63 atoms): from 20 s (3×3×3 k-mesh) to 25 s (9 k-points, spin-polarised) on 16 vCPUs (AMD EPYC), summing to 66 s.", "r²SCAN single point, 2 runs (7 atoms): 5 s (243 k-points) and 5 s (81 k-points) on 4 vCPUs (AMD EPYC).", "Together these used 45 vCPU-minutes.", "Its runs, timed or not, include those on the perfect crystal."]}}